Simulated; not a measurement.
{"formula": "La(H2PO2)3·H2O", "space_group": "P-1", "property": "relaxed structure and formation energy", "method": {"name": "r²SCAN+rVV10", "program": "dft", "known_error": "On layered crystals in our tests, it missed measured formation enthalpies by 0.08 eV per atom and volumes by 1.9% on average. Its competing phases and elements may have used any of our builds. Put on one zero, their energies agreed within 0.13 meV per atom in nine of ten, but about one magnetic run in fifty ended in another state."}, "notes": ["The hull is built from a list of measured and predicted phases of these elements, in the same method. Most of those were relaxed by a learned potential and then loosely by DFT, which in a few left the potential's cell as it was.", "The formation energy leaves out zero-point energy, which matters with so much hydrogen.", "A label such as H1 counts that element's sites, in the structure's order.", "Our list of phases has no other structure of this formula, so none was compared.", "The gap in r²SCAN+rVV10 is typically 20 to 30% too narrow, by our tests."], "structure": {"cell": {"a": 7.145, "b": 7.957, "c": 8.731, "alpha": 109.88, "beta": 98.14, "gamma": 105.62}, "sites": [["La", "2i", 0.1554, 0.3156, 0.3743], ["H", "2i", 0.0575, 0.354, 0.8759], ["H", "2i", 0.1758, 0.9964, 0.5497], ["H", "2i", 0.1905, 0.792, 0.4672], ["H", "2i", 0.2276, 0.1691, 0.9146], ["H", "2i", 0.3537, 0.6525, 0.9204], ["H", "2i", 0.3702, 0.8848, 0.8314], ["H", "2i", 0.4486, 0.5672, 0.1255], ["H", "2i", 0.4529, 0.8622, 0.2522], ["P", "2i", 0.0345, 0.187, 0.9064], ["P", "2i", 0.3509, 0.6914, 0.7744], ["P", "2i", 0.4668, 0.7039, 0.2859], ["O", "2i", -0.0075, 0.221, 0.0774], ["O", "2i", 0.1353, 0.8692, 0.5502], ["O", "2i", 0.1167, 0.9783, 0.2432], ["O", "2i", 0.1485, 0.5703, 0.6482], ["O", "2i", 0.2865, 0.6322, 0.3477], ["O", "2i", 0.3252, 0.2419, 0.6037], ["O", "2i", 0.4712, 0.3391, 0.291]], "relaxed_in": "r²SCAN+rVV10", "before_relaxation": {"source": "a calculated one from the Materials Project", "space_group": "P-1", "cell": {"a": 7.314, "b": 8.1, "c": 9.062, "alpha": 110.71, "beta": 98.21, "gamma": 104.62}, "sites": [["La", "2i", 0.16, 0.3174, 0.368], ["H", "2i", 0.038, 0.3472, 0.8705], ["H", "2i", 0.1484, 0.9961, 0.5589], ["H", "2i", 0.1873, 0.8002, 0.4802], ["H", "2i", 0.2261, 0.1839, 0.9178], ["H", "2i", 0.344, 0.6244, 0.8994], ["H", "2i", 0.3668, 0.8734, 0.8396], ["H", "2i", 0.4531, 0.6235, 0.1452], ["H", "2i", 0.4551, 0.9006, 0.3149], ["P", "2i", 0.0331, 0.1929, 0.9122], ["P", "2i", 0.3478, 0.6815, 0.7684], ["P", "2i", 0.4682, 0.7281, 0.3129], ["O", "2i", 0.005, 0.24, 0.0836], ["O", "2i", 0.1111, 0.8666, 0.5476], ["O", "2i", 0.1133, 0.9808, 0.226], ["O", "2i", 0.1516, 0.5729, 0.6404], ["O", "2i", 0.2886, 0.637, 0.3584], ["O", "2i", 0.3294, 0.2375, 0.5863], ["O", "2i", 0.4728, 0.339, 0.2929]]}}, "values": {"formation_energy_eV_per_atom": -1.532, "energy_above_hull_meV_per_atom": 54, "cohesive_energy_eV_per_atom": 4.35, "band_gap_eV": 5.74, "gap_is_direct": false, "least_direct_gap_eV": 5.76, "density_g_per_cm3": 2.69, "volume_Å3_per_atom": 11.43, "magnetic_order": "none", "dimensions_of_bonding": 2, "is_polar": false, "nearest_neighbours_Å": {"H–O": 0.98, "H–P": 1.41, "P–O": 1.51, "La–O": 2.45}, "neighbours": {"La": "8 O at 2.45 to 2.58 Å [1 more O at 3.40 Å]", "H1, H4, H5, H6, H7 and H8": "1 P at 1.41 to 1.42 Å", "H2": "1 O at 0.98 Å, facing 1 O at 1.81 Å (O–H···O 160°)", "H3": "1 O at 0.98 Å, facing 1 O at 1.72 Å (O–H···O 168°)", "P1, P2 and P3": "2 H at 1.41 to 1.42 Å and 2 O at 1.51 to 1.52 Å (O–P–O 114 to 119°)", "O1, O3, O5, O6 and O7": "1 P at 1.51 Å and 1 La at 2.45 to 2.54 Å", "O2": "2 H at 0.98 Å (107° apart) and 1 La at 2.51 Å", "O4": "1 P at 1.52 Å and 2 La at 2.57 and 2.58 Å"}, "lowest_mixture_of_other_formulas": [{"formula": "(H3PO4)2·H2O", "space_group": "P2_1/c", "share_of_atoms": 0.333, "formation_energy_eV_per_atom": -1.559, "structure_is_from": "the Materials Project"}, {"formula": "LaPO4", "space_group": "P2_1/c", "share_of_atoms": 0.316, "formation_energy_eV_per_atom": -3.352, "structure_is_from": "the Materials Project"}, {"formula": "PH3", "space_group": "Pnma", "share_of_atoms": 0.281, "formation_energy_eV_per_atom": -0.027, "structure_is_from": "our own calculations"}, {"formula": "H2", "space_group": "I4/mmm", "share_of_atoms": 0.07, "formation_energy_eV_per_atom": -0.004, "structure_is_from": "the Materials Project"}], "energy_above_that_mixture_meV_per_atom": 54}, "notes_on_the_results": {"notes": ["DFT reaches this structure both by itself and after a learned potential has taken the relaxation's first steps. No distortion of lower symmetry was looked for, except any that an order of spins or orbitals brings, so the crystal may be unstable against one.", "Through its 8 O, La shares an edge with 1 La. That count leaves out P.", "The strongest bonds, judged by their lengths, form layers, and the shortest contact between those is H–O at 1.81 Å. Between atoms other than H it is O–O at 2.75 Å.", "The formation energy is relative to double hcp La, H₂ molecules, black P (measured enthalpies usually start from red P or else from white P, which lies higher) and O₂ molecules.", "No moments survive from a start with parallel spins.", "The band gap is indirect, from a point near k = (0.15, −0.29, 0.06) to Γ. At their nearest, the two edges' k-points lie 0.24 Å⁻¹ apart. The least direct gap lies at Γ. Here k is in the reciprocal axes of the conventional cell."]}, "run_times": {"relaxation_and_ground_state": ["The learned potential PET-MAD, first guess at the structure, which DFT may not use (38 atoms): 31 s on 4 vCPUs (AMD EPYC).", "r²SCAN+rVV10 single point, 2 runs (38 atoms, 36 k-points, spin-polarised): 15 to 17 s each on 16 vCPUs (AMD EPYC).", "r²SCAN+rVV10 relaxation, 3 runs (38 atoms): from 15 s (18 k-points, 9 steps) to 36 s (96 k-points, 2 steps) on 16 vCPUs, summing to 84 s.", "r²SCAN+rVV10 single point with band energies, 2 runs (38 atoms, 36 k-points): 12 s (bands at 30 k-points) and 28 s (bands at 124 k-points) on 16 vCPUs (AMD EPYC).", "Together these used 44 vCPU-minutes."]}}